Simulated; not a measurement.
{"formula": "Y1.5La0.5O3", "space_group": "Ia-3", "property": "random alloy", "of": {"alloy": "(Y1-xLax)2O3", "x": 0.25}, "method": {"name": "r²SCAN on a special quasirandom cell of 120 atoms, at 0 K and without the entropy of mixing; the gap is HSE06's without spin–orbit coupling, self-consistent on one k-point, plus what a dense mesh adds in the end members, and with degenerate band edges averaged", "program": "The DFT code, and icet 4.0 for the arrangement", "known_error": "In our tests on crystals other than halides to which it gave 4 to 6 eV, HSE06 missed 14 measured band gaps by 0.4 eV on average, nearly always too narrow, and 28 edges of absorption by as much, either way; in 15 alloys, mostly of tetrahedral semiconductors, its bowing was 0.2 eV off on average."}, "notes": ["The distances are means over each shared site's 6 nearest atoms.", "La is spread evenly over 2 kinds of site, though real atoms may prefer one.", "Coordinates of k are in the reciprocal axes of the conventional cell."], "values": {"band_gap_eV": 5.33, "band_gap_with_spin_orbit_eV": 5.32, "gap_type": "indirect", "valence_top_at": "near k = (0.53, 0, 0)", "conduction_bottom_at": "Γ", "least_direct_gap_eV": 5.47, "bowing_at_this_x_eV": 0.89, "end_members_gaps_in_this_structure_eV": {"Y2O3": 5.65, "La2O3": 4.92}, "mixing_energy_meV_per_atom": 19.9, "interaction_parameter_eV_per_shared_site": 0.265, "formation_energy_eV_per_atom": -3.804, "density_g_per_cm3": 5.29, "volume_Å3_per_atom": 15.75, "volume_above_vegards_law_percent": 0.0, "mean_nearest_neighbour_distances_Å": {"Y–O": 2.3, "La–O": 2.41}}, "structure": {"cell": {"a": 10.801}, "sites": [[{"Y": 0.75, "La": 0.25}, "8a", 0, 0, 0], [{"Y": 0.75, "La": 0.25}, "24d", 0.2812, 0, 0.25], ["O", "48e", 0.0993, 0.1405, 0.6295]], "relaxed_in": "r²SCAN", "starting_structure": "one between the relaxed Y2O3 and La2O3, both begun in the structure of Y2O3, which is a measured one from the Crystallography Open Database"}, "ground_state": {"method": "r²SCAN", "program": "dft", "energy_above_hull_meV_per_atom": 20}, "notes_on_the_results": {"notes": ["The bowing is of the gap from near k = (0.53, 0, 0) to Γ, which is 5.65 eV in Y2O3 and 5.04 in La2O3.", "The structure is the supercell's average, in Y2O3's symmetry, and the atoms lie up to 0.19 Å from its sites. A learned potential took the relaxation's first steps, and DFT finished it.", "The formation energy is relative to hcp Y (ferromagnetic in r²SCAN, unlike the real metal; the moments lower it by about 40 meV per atom), double hcp La and O₂ molecules.", "Another structure of this formula, one built by analogy with a form of DyY₃O₆, in space group C2, lies 1 meV per atom above the crystal, which counts as a tie, and has nearly the same volume."]}, "run_times": {"this_property": ["The learned potential PET-MAD, first guess at the structure, which DFT may not use, 2 runs (40 atoms): 13 s each on 4 vCPUs.", "r²SCAN single point, 4 runs (40 atoms): from 15 s (4×4×4 k-mesh) to 53 s (3×3×3 k-mesh, spin-polarised) on 4 vCPUs, summing to 2.1 min.", "r²SCAN single point, 2 runs (40 atoms): 11 s (4×4×4 k-mesh) and 18 s (3×3×3 k-mesh, spin-polarised) on 16 vCPUs (AMD EPYC).", "r²SCAN relaxation, 3 runs: from 12 s (40 atoms, 3×3×3 k-mesh, 4 steps) to 7.8 min (120 atoms, 2×2×2 k-mesh, 5 steps) on 16 vCPUs (AMD EPYC), summing to 8.6 min.", "r²SCAN single point with band energies, 2 runs (40 atoms, 3×3×3 k-mesh): 2 s (bands at 12 k-points) and 3 s (bands at 26 k-points) on one H100 GPU.", "r²SCAN single point with band energies, 4 runs: from 15 s (40 atoms, 3×3×3 k-mesh, bands at 14 k-points) to 5.5 min (120 atoms, 1 k-point, bands at 14 k-points) on 16 vCPUs (AMD EPYC), summing to 6.5 min.", "r²SCAN single point with band energies, 2 runs (40 atoms, 3 k-points, bands at 3 k-points): 17 to 24 s each on 4 vCPUs (Intel Xeon).", "The learned potential PET-MAD, relaxations of the shaken end members, with the choice of their supercell (120 atoms): 41 s on 4 vCPUs (Intel Xeon).", "HSE06 single point with band energies, 4 runs (40 atoms, bands at 3 k-points): from 2.7 min to 5.0 min (both of those: 3 k-points) on 16 vCPUs, summing to 15 min.", "icet and the learned potential PET-MAD, search for a special quasirandom structure, and its relaxation to start DFT from (120 atoms): 48 s on 4 vCPUs (Intel Xeon).", "r²SCAN+SOC single point with band energies, 2 runs (40 atoms, 3 k-points, bands at 3 k-points): 1.8 to 2.2 min each on 16 vCPUs.", "HSE06 single point with unfolded bands (120 atoms, 1 k-point, bands at 3 k-points): 28 min on 16 vCPUs (AMD EPYC).", "Together these used 17 vCPU-hours and 5 s of an H100.", "Its runs, timed or not, include those on its pure end members."]}}